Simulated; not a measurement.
{"title": "Hydrogen abstraction by a radical, on hydroxylated α-Al₂O₃(0001), with 15.3 bridging OH per nm²: first AlMe₂(OiPr) monomer binds at O–H and loses Me as CH₄; and in this step the radical O takes a hydrogen from the grafted group's Me", "sort": "hydrogen abstraction by a radical", "process": "Steps of this sort occur in a plasma's half-cycle of atomic layer deposition. These molecules and this surface are one of many combinations that were calculated for comparison, and need not be a working process.", "equation": "O–AlMe(OiPr)* + O → O–Al(OiPr)(CH₂)* + OH", "notation": "A star marks what is bound to the surface. The atoms before a grafted atom count the surface's hydrogens that its ligands have taken, and it may be bonded to more. Me is methyl and OiPr is isopropoxo.", "surface": "hydroxylated α-Al₂O₃(0001), with 15.3 bridging OH per nm², carrying the product of O–H* + AlMe₂(OiPr) → O–AlMe(OiPr)* + CH₄. Its Al atom is bonded to one O and one OH of the face's own", "molecules": ["AlMe₂(OiPr), isopropoxodimethylaluminium (DMAI)", "O, oxygen atom"], "series": [{"series": "on several surfaces: first AlMe₂(OiPr) monomer binds at X–H and loses Me as CH₄; and in this step the radical O takes a hydrogen from the grafted group's Me", "what_changes": "the surface", "here": "hydroxylated α-Al₂O₃(0001), with 15.3 bridging OH per nm²"}, {"series": "on hydroxylated α-Al₂O₃(0001), with 15.3 bridging OH per nm²: first a precursor of Al binds at O–H and loses Me as CH₄; and in this step the radical O takes a hydrogen from the grafted group's Me", "what_changes": "the rest of the precursor", "here": "AlMe₂(OiPr) monomer"}, {"series": "on hydroxylated α-Al₂O₃(0001), with 15.3 bridging OH per nm²: first AlMe₂(OiPr) monomer binds at O–H and loses Me as CH₄; and in this step the radical O takes a hydrogen from the grafted group's L", "what_changes": "which ligand L reacts", "here": "Me"}], "method": {"slab": "The slab was cut from the bulk crystal, with 4 Al–O₃–Al layers, of which the lowest is held. Each outer Al was replaced by three H. Its back is bare and relaxed. The cell has r²SCAN+rVV10's own lattice constants. For this record DFT relaxed all but the 35 held atoms of the slab's 169 (Al₅₀C₄H₃₀O₈₅), in a periodic cell of 12.58 by 12.58 Å at 120° (1.37 nm²) that is 25 Å high. Any DFT that went into making the slab beforehand, as for its lattice constants, was done in our DFT code, another plane-wave PAW code.", "dft": "Plane-wave PAW DFT in VASP 6.6.1, with a cutoff of 500 eV, the Γ point alone, Gaussian smearing of 0.01 eV and a dipole correction. Each gas is one molecule in a box, at the same cutoff. The PAW datasets are VASP's Al, C_GW_new, H_GW and O_GW_new, whose projectors are applied in real space on slabs. Structures were converged on r²SCAN+rVV10's own forces, to 0.03 eV/Å unless a doubt says otherwise, by our optimiser, in which a learned potential only chooses the next point. Each energy is then a single point from a fresh start, with its total moment held at a whole number. Where a closed shell on a slab had orbitals that polarise easily, or a narrow gap, a start with opposed moments was tried too, and a triplet if that won, if the gap was narrow or, in r²SCAN+rVV10, if one atom had filled and empty levels close together. A molecule with a small gap was tried at other total moments. Other methods began from r²SCAN+rVV10's moments, and on a slab kept an open shell's total. The lowest state is given, and that search can miss a lower one. The values in HSE06-D3(BJ), rev-vdW-DF2 and RPBE are such single points on r²SCAN+rVV10's structures, and not those methods' own minima or saddles. RPBE has no dispersion term, so can put a state that dispersion binds, as it does a large adsorbed molecule, far too high. Short launches in RPBE start each run, seed its spins, and print the charges of r²SCAN+rVV10's orbitals, which they then hold still. Their energies and forces, of which VASP can warn, aren't used.", "search": "The radical was set down by rule at the 2 most open sites, and the path was sought in DFT from there. A wider search, with a learned potential, gave no path that DFT followed without other bonds changing. Another path, or another reaction altogether, may exist.", "zero_point_terms": "They are harmonic, from the vibrations of 6 atoms at and around the reacting bonds, with all the others held. Each is for r²SCAN+rVV10's own states, and needn't suit a method whose value is between others. DFT's are from central differences of 0.03 Å, which soften the turning of an X–H, so that a free H₂'s or HF's reads up to about 200i cm⁻¹. "}, "known_errors": ["This sort of step hasn't been checked against measurements. Where 17 of our saddles' energies from the gas were set against experiments, mostly for small molecules on silicon and metals, r²SCAN+rVV10 was off by 0.38 eV on average (70% of their mean size), and too low in 16. On the same structures the error was 0.30 eV (55%) in rev-vdW-DF2, 0.28 eV (51%) in RPBE. These checks, and any counts of repeated searches, are from calculations in our DFT code, another code. On our DFT code's structures for 81 cases, VASP's barriers and energies differed from that code's by a mean 0.016 eV in r²SCAN+rVV10 (1.4% of their mean size), by 0.009 eV or less in HSE06-D3(BJ) and RPBE (under 1%), and by 0.031 eV in rev-vdW-DF2 (3%). In the 38 quickest of 64 cases that were repeated whole, r²SCAN+rVV10's values differed by a median 0.013 eV (1%). But three of those searches ended with another path or site, and had values up to fourfold, or 1.5 eV, apart.", "In our DFT code, a finer k-mesh moved barriers and reaction energies by under 0.01 eV on average (under 1%), and by 0.17 eV at most.", "Energies are electronic ones, extrapolated to no smearing, with no zero-point, thermal or entropy terms and no spin–orbit coupling. They hold for this slab and coverage, and the slab's size wasn't varied for this case."], "reacting_bonds": {"where_the_product's_search_began": "from a CH₃ bonded to one Al", "bonds_to_form": ["O170–H157"], "bonds_to_break": ["C155–H157"]}, "outcome": "No path for this step was found, so the barrier is unknown. One search ended thus: “The search hadn't ended after 203 DFT calculations.” The product is the lowest that a separate search with the potential found, relaxed by DFT.", "values": [{"quantity": "barrier", "definition": "No path was found.", "eV": null}, {"quantity": "reaction energy", "definition": "The energy of the products apart less that of the reactants apart. It's negative where the step releases energy.", "eV": {"r²SCAN+rVV10": -0.3, "HSE06-D3(BJ)": -0.12, "rev-vdW-DF2": -0.23, "RPBE": -0.19}, "agreement": "The slab's 3 methods with dispersion agree on the sign, and span 0.18 eV, or 60% of r²SCAN+rVV10's value. RPBE, without dispersion, has the same sign as r²SCAN+rVV10.", "zero_point_term_to_add_eV": {"r²SCAN+rVV10": -0.12}}], "notes": ["HSE06-D3(BJ)'s exact exchange is on VASP's coarser grid (PRECFOCK = Fast). "], "states": {"about": "All of these are r²SCAN+rVV10's, unless a key names another method. An atom's number is its place in the cell, and a bonded neighbour is any atom within about 1.3 times the sum of the covalent radii, which at a saddle can be a mere contact. Stiff vibrations are the harmonic ones above 1300 cm⁻¹, of the atoms around the reacting bonds alone. An atom's moment is that within its Voronoi cell. A slab's gap and edges are those of the whole thin slab at its k-points, surface states and underside included, so they aren't the material's own. Where a molecule has no bound empty level, its LUMO is a state of its box. The dipole is the whole cell's, and is positive where its positive end is on top. Bader's charges are from VASP's smooth valence density, in basins that critic2 found, and in tests lay up to 0.23 e from those of our DFT code (about 6% of Si's, and 10% of H's). ", "in_order": [{"state": "the surface before the step", "is": "a minimum", "lengths_Å": {"C155–H157": 1.1}, "stiff_vibrations_per_cm": [1437, 1444, 2987, 3049, 3079], "bonded_neighbours_Å": {"C155": "H156 1.09, H158 1.10, H157 1.10, Al154 1.97", "H157": "C155 1.10"}, "bader_charges_e": {"C155": -0.63, "H157": -0.05}, "gap_eV": {"r²SCAN+rVV10": 4.86, "HSE06-D3(BJ)": 5.5}, "band_edges_from_the_vacuum_eV": {"r²SCAN+rVV10": {"highest_filled": -5.76, "lowest_empty": -0.89}, "HSE06-D3(BJ)": {"highest_filled": -6.43, "lowest_empty": -0.92}}, "dipole_e_Å": 0.48}, {"state": "the arriving gas", "is": "an atom of O", "bonded_neighbours_Å": {"O170": "none"}, "bader_charges_e": {"O170": 0.0}, "moments_muB": {"molecule": 2.0, "O170": 2.0}}, {"state": "the surface after the step", "is": "a minimum", "stiff_vibrations_per_cm": [1381, 3050, 3125], "bonded_neighbours_Å": {"C155": "H158 1.09, H156 1.09, Al154 1.95"}, "bader_charges_e": {"C155": -0.69}, "moments_muB": {"cell": 1.0, "C155": 0.74}, "gap_eV": {"r²SCAN+rVV10": 3.04, "HSE06-D3(BJ)": 3.77}, "band_edges_from_the_vacuum_eV": {"r²SCAN+rVV10": {"highest_filled": -5.19, "lowest_empty": -2.15}, "HSE06-D3(BJ)": {"highest_filled": -5.64, "lowest_empty": -1.87}}, "dipole_e_Å": 0.47}, {"state": "the leaving gas", "is": "a molecule of HO", "lengths_Å": {"O170–H157": 0.97}, "stiff_vibrations_per_cm": [3686], "bonded_neighbours_Å": {"H157": "O170 0.97", "O170": "H157 0.97"}, "bader_charges_e": {"H157": 0.62, "O170": -0.62}, "moments_muB": {"molecule": 1.0, "O170": 0.95}, "homo_lumo_gap_eV": {"r²SCAN+rVV10": 2.33, "HSE06-D3(BJ)": 4.09}}]}, "structures": {"about": "Positions in Å of the reacting groups and the atoms that hold them, with the vacuum along +z. The slab is periodic in its plane, so two bonded atoms may be printed a cell apart. The minima and saddles are r²SCAN+rVV10's.", "the surface before the step": "Al154 1.35 5.28 13.95; C155 2.63 4.82 15.37; H156 2.27 4.94 16.40; H157 3.55 5.41 15.28; H158 2.94 3.77 15.26", "the surface after the step": "Al154 1.41 5.25 13.92; C155 2.56 4.69 15.40; H156 3.57 4.28 15.28; H158 2.28 4.73 16.45"}, "run_times": ["search for the lowest product with the learned potential PET-MAD and D3(BJ), 2 runs (170 to 174 atoms): 399 to 780 s each on 16 vCPUs (AMD EPYC).", "first guesses at the step's saddles with the learned potential PET-MAD and D3(BJ) (174 atoms): 809 s on 16 vCPUs (AMD EPYC).", "relaxations with a learned potential, and not DFT (169 atoms): 63 s on one shared H100.", "checks of the proposed structures with the learned potential PET-MAD and D3(BJ) (174 atoms): 53 s on 8 vCPUs (Intel Xeon).", "r²SCAN+rVV10 relaxation in VASP, with the learned potential PET-MAD choosing the steps, 12 runs (154 to 169 atoms): 434 to 1,513 s each on 32 vCPUs (AMD EPYC, Intel Xeon).", "r²SCAN+rVV10 single point in VASP, after a rough start in RPBE, 12 runs (154 to 169 atoms): 322 to 860 s each on 32 vCPUs (AMD EPYC, Intel Xeon).", "r²SCAN+rVV10 relaxation of a molecule in VASP, with the learned potential PET-MAD choosing the steps, 3 runs (1 to 20 atoms): 120 to 2,907 s each on 8 vCPUs (AMD EPYC).", "r²SCAN+rVV10 single point of a molecule in VASP, after a rough start in RPBE, 3 runs (1 to 20 atoms): 180 to 439 s each on 8 vCPUs (AMD EPYC).", "relaxations with the learned potential PET-MAD and D3(BJ) (169 atoms): 241 s on 16 vCPUs (Intel Xeon).", "r²SCAN+rVV10 search for saddles and their ends in VASP, with the learned potential PET-MAD choosing the steps (170 atoms): 87,059 s on 32 vCPUs (AMD EPYC).", "rev-vdW-DF2 single point of a molecule in VASP, after a rough start in RPBE, 2 runs (1 to 2 atoms): 174 to 205 s each on 8 vCPUs (AMD EPYC).", "RPBE single point of a molecule in VASP, after a rough start in RPBE, 2 runs (1 to 2 atoms): 118 to 132 s each on 8 vCPUs (AMD EPYC).", "HSE06-D3(BJ) single point of a molecule in VASP, after a rough start in RPBE, 2 runs (1 to 2 atoms): 83 to 144 s each on 8 vCPUs (AMD EPYC).", "rev-vdW-DF2 single point in VASP, after a rough start in RPBE, 2 runs (168 to 169 atoms): 320 to 471 s each on 16 vCPUs (AMD EPYC, Intel Xeon).", "RPBE single point in VASP, after a rough start in RPBE, 2 runs (168 to 169 atoms): 250 to 397 s each on 16 vCPUs (AMD EPYC, Intel Xeon).", "HSE06-D3(BJ) single point in VASP, after a rough start in RPBE, 2 runs (168 to 169 atoms): 887 to 1,366 s each on 32 vCPUs (AMD EPYC).", "r²SCAN+rVV10 force constants by finite differences in VASP, 2 runs (168 to 169 atoms): 3,360 to 3,958 s each on 32 vCPUs (Intel Xeon).", "r²SCAN+rVV10 force constants by finite differences in VASP, 2 runs (1 to 2 atoms): 680 to 1,705 s each on 8 vCPUs (AMD EPYC).", "search for the step's paths with the learned potential PET-MAD and D3(BJ) (170 atoms): 6,892 s on 16 vCPUs (AMD EPYC)."]}